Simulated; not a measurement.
{"formula": "Mg2SiO4", "space_group": "Imma", "property": "point defect", "of": {"defect": "P on Si's site"}, "method": {"name": "HSE06 supercell at one k-point, with the atoms held where r²SCAN left them after a search in PBEsol, and corrected for its size", "program": "VASP 6.6.1, with our DFT code for the band gap and the permittivities, and pydefect 0.10.1 for the correction", "known_error": "Twenty donors' levels were 0.13 eV from measured ones on average, but the eight deeper than 0.1 eV were 0.3 off and the worst 1.2."}, "notes": ["Charges from +1 to −1 were calculated, in a supercell of 112 atoms whose images lie 10.0 Å apart. There, at one mean-value k-point, away from Γ, VASP relaxed nine defect structures with PBEsol, and then, with r²SCAN, the best at each charge that the defect held. A relaxation stops, often at its first step in the second functional, once it is predicted to gain under 4 meV more in the first or 8 meV in the second, and that gain is counted. One that runs out of steps may have up to 50 meV left. The size correction (after Kumagai and Oba) uses a static permittivity of 7.4 to 7.9 by axis.", "Only the nearest neighbours are listed, so longer bonds may be left out.", "The remaining notes are on the crystal's structure and ground state.", "The measured crystal that matches it was made under high pressure, and may be only metastable at normal pressure.", "A real form can lie above another if it is made at high pressure or temperature. DFT can also misrank two forms, as r²SCAN puts rutile above anatase, and hcp Co above bcc.", "The gap in r²SCAN is typically 20 to 30% too narrow, by our tests."], "caution": "Some of these results are doubtful; see the notes after them.", "structure": {"cell": {"a": 5.7, "b": 11.439, "c": 8.248}, "sites": [["Mg", "4a", 0, 0, 0], ["Mg", "4e", 0, 0.25, 0.0289], ["Mg", "8g", 0.25, 0.6275, 0.25], ["Si", "8h", 0, 0.1198, 0.3831], ["O", "4e", 0, 0.25, 0.2828], ["O", "4e", 0, 0.25, 0.7826], ["O", "8h", 0, 0.0098, 0.2553], ["O", "16j", 0.239, 0.1227, 0.4926]], "relaxed_in": "r²SCAN", "starting_structure": "a measured one from the Crystallography Open Database"}, "values": {"host_band_gap_eV": 6.63, "stable_charges": [1, -1], "transition_levels": [{"charges": "+1/-1", "above_valence_band_eV": 4.9, "below_conduction_band_eV": 1.73}]}, "ground_state": {"method": "r²SCAN", "program": "our DFT code", "energy_above_hull_meV_per_atom": 38, "magnetic_order": "none"}, "notes_on_the_results": {"notes": ["VASP then ran HSE06 on three of the defect's structures and on the perfect cell, with the atoms held. Those are the states that were stable in r²SCAN or might become so, and the hybrid hasn't tested any other charge. The valence-band top is the perfect cell's highest level, moved by r²SCAN's step from its k-point to the true top, and the gap of 6.6 eV is HSE06's by our DFT code.", "As the Fermi level rises through the gap, the defect's charge goes from +1 to −1. (+1/−1) lies 4.90 eV above the valence-band top and 1.73 eV below the conduction-band bottom. It takes more than one electron at once (negative U), and there the charge 0 lies 1.06 eV higher.", "Counting from the valence-band top, the study from r²SCAN's energies, in the same gap, has (+1/−1) at 4.90 eV.", "At a charge of +1, it has 4 O at 1.54 to 1.61 Å, where Si had 4 O at 1.64 to 1.70 Å. At a charge of −1, it has 3 O at 1.59 Å, where Si had 4 O at 1.64 to 1.70 Å (of which 1 O is now 2.82 Å away), and lies 0.9 Å off the site.", "HSE06 often makes so wide a gap too narrow, by a few tenths of an eV or, in the widest, by over 2 eV, so levels may lie further from one edge or both than is given, and one just inside the true gap may be missed.", "The remaining notes are on the crystal's structure and ground state.", "The crystal lies 38 meV per atom above another structure of this formula, a measured one (COD 9014297) in space group Pnma."]}, "run_times": {"this_property": ["Our DFT code, r²SCAN single point (28 atoms, 32 k-points): 9 s on 4 vCPUs (Intel Xeon 6975P-C).", "Our DFT code, HSE06 single point (28 atoms, 32 k-points): 71 s on 16 vCPUs (AMD EPYC).", "Our DFT code, r²SCAN single point with band energies (28 atoms, 75 k-points, bands at 4 k-points): 12 s on 4 vCPUs (Intel Xeon 6975P-C).", "Our DFT code, r²SCAN DFPT Γ-point phonons, permittivity and Born charges with their ground state (28 atoms, 32 k-points, further k-points of its own for the field's response): 82 s on 4 vCPUs (AMD EPYC 9R05).", "pydefect, finite-size charge corrections, 10 runs: 2 to 3 s each on 4 vCPUs (Intel Xeon), summing to 23 s.", "Its runs, timed or not, include those on the perfect crystal, and the semilocal search for the defect's structures."]}}